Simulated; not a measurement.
{"formula": "C12H12Ho2N2O16", "space_group": "P-1", "property": "relaxed structure and formation energy", "method": {"name": "r²SCAN+rVV10", "program": "our DFT code", "known_error": "On molecular and organic crystals with hydrogen in our tests, none with a Hubbard U, it put 14 formation energies 0.1 eV per atom below their measured enthalpies, and made volumes 5% too small, on average. Its competing phases and elements may have used one too. Put on one zero, their energies agreed within 0.13 meV per atom in nine of ten, but about one magnetic run in fifty ended in another state."}, "notes": ["The hull is built from a list of measured and predicted phases of these elements, in the same method. Most of those were relaxed by a learned potential and then loosely by DFT, which in a few left the potential's cell as it was.", "The formation energy leaves out zero-point energy, which matters with so much hydrogen.", "An organic compound can lie far above the hull and still keep, since its bonds change only over high barriers.", "The groups are judged by their atoms' distances, and leave out bonds to metals.", "A label such as H1 counts that element's sites, in the structure's order.", "Our list of phases has no other structure of this formula, so none was compared.", "Ho is calculated as trivalent, with its 4f electrons held in the core, so their moment and levels are left out. Its PAW file is pslibrary's, regenerated with an added f projector that was set by agreement with VASP.", "Holding 4f in the core leaves false steps in formation energy from one lanthanide to the next. In our tests against measurement, and relative to La₂O₃, the sesquioxides in plain r²SCAN are bound too weakly by 0.4 eV for each Pr, 0.25 for Nd and 0.1 for Sm, and too strongly by up to 0.1 for Tb to Er and 0.2 for Tm. Gd's and Lu's, with 4f in the valence, are 0.15 and 0.2 too weak on that scale. The steps are smaller in alloys. The energy above the hull mostly cancels these steps. A frozen 4f shell overstates the lanthanides' contraction. In our r²SCAN tests against measured cells, insulators' volumes were typically 2% too large with Pr or Nd and 1 to 2% too small with Dy to Tm, against 0.5% too large with Y, La or Lu.", "The gap in r²SCAN+rVV10 is usually too narrow, but the 4f levels that are left out, above all Pr's and Tb's, can really lie inside a wide gap, and make the real one narrower still."], "structure": {"cell": {"a": 6.594, "b": 7.737, "c": 9.092, "alpha": 95.58, "beta": 111.93, "gamma": 94.37}, "sites": [["N", "2i", 0.0686, 0.376, 0.4104], ["H", "2i", 0.0164, 0.8244, 0.7823], ["H", "2i", 0.0385, 0.778, 0.4505], ["H", "2i", 0.0665, 0.4348, 0.9071], ["H", "2i", 0.1057, 0.2384, 0.8862], ["H", "2i", 0.2444, 0.2954, 0.2736], ["H", "2i", 0.2472, 0.7386, 0.6288], ["Ho", "2i", 0.3799, 0.7657, 0.2153], ["C", "2i", 0.0971, 0.6784, 0.5286], ["C", "2i", 0.1285, 0.2375, 0.3203], ["C", "2i", 0.1632, 0.5394, 0.4349], ["C", "2i", 0.2384, 0.0997, 0.4216], ["C", "2i", 0.3893, 0.0367, 0.9833], ["C", "2i", 0.4168, 0.5301, 0.9243], ["O", "2i", -0.0027, 0.6838, 0.0967], ["O", "2i", 0.2437, 0.956, 0.3485], ["O", "2i", 0.2796, 0.9904, 0.0616], ["O", "2i", 0.3044, 0.5832, 0.3802], ["O", "2i", 0.2825, 0.6267, 0.9465], ["O", "2i", 0.3147, 0.1365, 0.5713], ["O", "2i", 0.3372, 0.1387, 0.8788], ["O", "2i", 0.425, 0.4757, 0.7931]], "relaxed_in": "r²SCAN+rVV10", "before_relaxation": {"source": "a measured one from the Crystallography Open Database", "space_group": "P-1", "cell": {"a": 6.696, "b": 7.783, "c": 9.126, "alpha": 95.69, "beta": 110.27, "gamma": 93.54}, "sites": [["N", "2i", 0.062, 0.3744, 0.4087], ["H", "2i", 0.0123, 0.8293, 0.7577], ["H", "2i", 0.0403, 0.765, 0.4568], ["H", "2i", 0.0462, 0.3898, 0.899], ["H", "2i", 0.0553, 0.2083, 0.8754], ["H", "2i", 0.2014, 0.2807, 0.2614], ["H", "2i", 0.2242, 0.7254, 0.6065], ["Ho", "2i", 0.3816, 0.7682, 0.2169], ["C", "2i", 0.0939, 0.6749, 0.5221], ["C", "2i", 0.1178, 0.233, 0.3188], ["C", "2i", 0.15, 0.5338, 0.4246], ["C", "2i", 0.244, 0.1074, 0.4213], ["C", "2i", 0.3904, 0.0349, 0.9808], ["C", "2i", 0.4162, 0.5297, 0.9268], ["O", "2i", 0.0036, 0.7095, 0.0931], ["O", "2i", 0.2505, 0.9617, 0.3541], ["O", "2i", 0.2804, 0.9942, 0.0596], ["O", "2i", 0.2808, 0.5735, 0.3613], ["O", "2i", 0.2938, 0.632, 0.9538], ["O", "2i", 0.3273, 0.1531, 0.565], ["O", "2i", 0.3384, 0.1261, 0.8705], ["O", "2i", 0.4178, 0.4699, 0.796]]}}, "values": {"formation_energy_eV_per_atom": -1.181, "energy_above_hull_meV_per_atom": 121, "band_gap_eV": 3.66, "gap_is_direct": true, "least_direct_gap_eV": 3.66, "density_g_per_cm3": 3.01, "volume_Å3_per_atom": 9.66, "magnetic_order_without_4f_moments": "none", "covalent_groups_of_non_metals_per_formula_unit": {"C8H8N2O6": 1, "H2O": 2, "C2O4": 2}, "dimensions_of_bonding": 3, "is_polar": false, "nearest_neighbours_Å": {"H–O": 0.97, "H–C": 1.09, "C–O": 1.25, "N–C": 1.33, "Ho–O": 2.23}, "neighbours": {"N": "3 C (1 at 1.33 and 2 at 1.45 Å)", "H1, H2, H5 and H6": "1 C at 1.09 to 1.10 Å", "H3 and H4": "1 O at 0.97 to 0.98 Å, facing 1 O at 1.78 to 1.89 Å (O–H···O 159 to 167°)", "Ho": "8 O at 2.23 to 2.42 Å [HoO₈ square antiprism]", "C1 and C2": "2 H at 1.09 to 1.10 Å (107° apart), 1 N at 1.45 Å and 1 C at 1.50 to 1.52 Å (N–C–C 113 to 117°)", "C3": "1 O at 1.25 Å, 1 N at 1.33 Å (O–C–N 122°) and 1 C at 1.50 Å", "C4, C5 and C6": "2 O at 1.25 to 1.26 Å (125 to 127° apart) and 1 C at 1.52 to 1.55 Å", "O1": "2 H at 0.97 and 0.98 Å (106° apart) and 1 Ho at 2.35 Å", "O2, O3, O4, O5, O6, O7 and O8": "1 C at 1.25 to 1.26 Å and 1 Ho at 2.23 to 2.42 Å"}, "lowest_mixture_of_other_formulas": [{"formula": "NH4HCO3", "space_group": "Pccn", "share_of_atoms": 0.455, "formation_energy_eV_per_atom": -0.965, "structure_is_from": "the Materials Project"}, {"formula": "Ho2(CO3)3", "space_group": "I2_13", "share_of_atoms": 0.318, "formation_energy_eV_per_atom": -2.484, "structure_is_by_analogy": true}, {"formula": "C", "share_of_atoms": 0.159}, {"formula": "H2O", "space_group": "R-3", "share_of_atoms": 0.068, "formation_energy_eV_per_atom": -1.067, "structure_is_from": "the Materials Project"}], "energy_above_that_mixture_meV_per_atom": 121}, "measured": ["Measured at 298 K: a = 6.696 Å, b = 7.783 Å, c = 9.126 Å, α = 95.69°, β = 110.27° and γ = 93.54° (Kong et al., Dalton Transactions, 2009; COD 7000683). The relaxed volume is 3.7% smaller. In the measured cell, the relaxed fractional coordinates put every atom but H within 0.21 Å of its measured place, and every H within 0.38 Å. A measured place of H is often rough, above all where it was found with X-rays, which hardly see H and put it too near the atom that it is bonded to.", "Measured: volume 10.04 Å³/atom (298 K, diffraction)."], "notes_on_the_results": {"notes": ["DFT reaches this structure both by itself and after a learned potential has taken the relaxation's first steps. No distortion of lower symmetry was looked for, except any that an order of spins or orbitals brings, so the crystal may be unstable against one.", "The formation energy is relative to N₂ molecules, H₂ molecules, hcp Ho (taken without spin, though weak 5d moments would lower it by about 20 meV per atom), graphite and O₂ molecules.", "No moments survive from a start with parallel spins.", "The band gap is direct, at the zone-boundary point k = (0, 0, 0.5). The conduction bands are as low at Γ, to within 0.01 eV. Here k is in the reciprocal axes of the conventional cell."]}, "run_times": {"relaxation_and_ground_state": ["The learned potential PET-OMat, first guess at the structure, which DFT may not use (44 atoms): 26 s on 4 vCPUs (Intel Xeon).", "Our DFT code, r²SCAN+rVV10 single point, 3 runs (44 atoms): from 16 s (24 k-points, spin-polarised) to 18 s (32 k-points, spin-polarised) on 16 vCPUs (AMD EPYC), summing to 51 s.", "Our DFT code, r²SCAN+rVV10 relaxation, 2 runs (44 atoms): 20 s (18 k-points, 10 steps) and 28 s (24 k-points, 12 steps) on 16 vCPUs (AMD EPYC).", "Our DFT code, r²SCAN+rVV10 single point with band energies, 2 runs (44 atoms, 32 k-points): 17 s (bands at 23 k-points) and 30 s (bands at 104 k-points) on 16 vCPUs (AMD EPYC).", "Together these used 41 vCPU-minutes."]}}